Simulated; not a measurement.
{"formula": "TaPd", "space_group": "P4/nmm", "property": "dilute substitutional solute", "of": {"solute": "Cu"}, "method": {"name": "r²SCAN supercell, relaxed in a fixed cell and corrected for its strain", "program": "dft", "known_error": "In pure non-magnetic metals, plain r²SCAN missed 22 measured heats of solution by 0.13 eV on average and up to 0.5, 32 changes of volume by 0.6 Å³ and up to 3.8, with transition metals' the worst, and 18 bindings with a vacancy by 0.07 eV and up to 0.2, and all three heats at saturation were 0.3 to 0.7 eV too high; no compound was checked."}, "notes": ["One atom of Cu took the place of one of Pd or Ta in a supercell of 48 atoms that repeats every 9.5 Å, and the atoms were relaxed in the fixed cell. Each of two unlike sites was calculated.", "The values leave out spin–orbit coupling."], "values": {"replaces": "Pd", "heat_of_solution_from_its_element_eV": 0.25, "chemical_potential_of_the_replaced_atom_for_that_heat_from_its_element_eV": -0.69, "heat_of_solution_at_saturation_eV": 0.25, "change_of_volume_Å3_per_solute_atom": -2.6}, "structure": {"origin_choice": 2, "cell": {"a": 3.287, "c": 6.068}, "sites": [["Ta", "2c", 0.25, 0.25, 0.1446], ["Pd", "2c", 0.25, 0.25, 0.6307]], "relaxed_in": "r²SCAN", "starting_structure": "a calculated one from the Materials Project"}, "ground_state": {"method": "r²SCAN", "program": "dft", "energy_above_hull_meV_per_atom": 0, "magnetic_order": "none"}, "notes_on_the_results": {"notes": ["Its heat of solution on Pd is 0.25 eV, counted from fcc Cu (space group Fm-3m). That is for the growth of the host that favours the solute most, with a chemical potential, counted from the element at 0 K, of −0.69 eV for Pd, in equilibrium with solid Ta₂Pd from OQMD. The heat would be 0.96 eV on Ta, in the growth that favours each. So those differences needn't be site preferences. The Cu prefers the site of Pd to that of Ta by 0.79 eV where the host is grown poorest in Pd, and the site of Pd to that of Ta by 0.64 eV where it is poorest in Ta. None of the compounds of Cu that were calculated would form first in that growth, so the heat at saturation is the same. The higher the heat at saturation, the less dissolves.", "With the Cu on Pd, relaxing moves the nearest atoms: 6 Ta by under 0.01 Å on average; 4 Pd by 0.09 Å inwards. The Cu ends 0.03 Å off the site, and as nearest neighbours has 6 Ta at 2.70 to 3.10 Å and 4 Pd at 2.71 Å. By the cell's stress and the host's bulk modulus, each atom of Cu would shrink the crystal by 2.6 Å³, or 16% of a mean atom's volume. The Cu has next to no moment.", "On Ta the Cu would change the volume by −4.9 Å³, and has 6 Pd at 2.72 to 3.18 Å and 6 Ta at 2.77 to 3.26 Å.", "No site between the atoms was calculated. Each cell was relaxed again after the Cu had been pushed 0.3 Å off its place, so that no symmetry could hold it. That gained no more than 0.02 eV. A lower form may still have been missed. Zero-point motion and the entropy of vibrations are left out."]}, "run_times": {"this_property": ["Choice of a supercell: 3 s on 16 vCPUs (AMD EPYC).", "r²SCAN single point (4 atoms, 2,160 k-points): 37 s on 4 vCPUs (AMD EPYC 9R45).", "r²SCAN single point, 6 runs: from 19 s (4 atoms, 2,160 k-points) to 2.4 min (48 atoms, 180 k-points) on 16 vCPUs (AMD EPYC), summing to 7.2 min.", "r²SCAN relaxation in a fixed cell, 6 runs (48 atoms, 24 k-points): from 41 s (4 steps) to 72 s (5 steps) on 16 vCPUs (AMD EPYC), summing to 5.5 min.", "Together these used 3.4 vCPU-hours.", "Its runs, timed or not, include those on the perfect crystal, but not any shared ones behind its elements' energies and its competing phases."]}}